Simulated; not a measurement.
{"formula": "LiMnH3", "space_group": "Pmmn", "property": "plasma frequency and Fermi velocity", "method": {"name": "r²SCAN", "program": "The DFT code and BoltzTraP2 26.3.1", "known_error": "In our tests on 28 metals, its plasma frequencies missed the measured ones by 13% in the median and were mostly too high, most of all in the magnets Fe and FeSn, at 1.7 and 2.6 times the measured."}, "notes": ["BoltzTraP2 interpolated the bands from 3168 irreducible k-points. The sums over the Fermi surface are at 300 K, without spin–orbit coupling. The plasma frequency is Drude's, unscreened. All electrons are taken to have one mean free path λ, which isn't calculated. Correlations that make electrons heavier are left out.", "These are the figures of the magnetic order that is given, and can change much with that order.", "The remaining notes are on the crystal's structure and ground state.", "r²SCAN can give a metal moments that are too large, or that the real one lacks, and can choose the wrong order."], "caution": "The crystal's structure or ground state is in some doubt; see the notes after the results.", "structure": {"origin_choice": 2, "cell": {"a": 2.867, "b": 4.479, "c": 5.527}, "sites": [["Li", "2a", 0.25, 0.25, 0.1096], ["Mn", "2b", 0.25, 0.75, 0.4094], ["H", "2b", 0.25, 0.75, 0.0966], ["H", "4e", 0.25, 0.0133, 0.6468]], "relaxed_in": "r²SCAN", "starting_structure": "a calculated one from the Alexandria database"}, "values": {"plasma_frequency_eV": 2.0, "rms_fermi_velocity_1e5_m_per_s": 2.63, "resistivity_times_mean_free_path_1e-16_ohm_m2": 40.2, "lowest_plasma_frequency_eV": 1.0, "highest_plasma_frequency_eV": 2.71, "resistivity_times_mean_free_path_along_best_axis_1e-16_ohm_m2": 24.9, "resistivity_times_mean_free_path_along_worst_axis_1e-16_ohm_m2": 132, "spin_polarisation_of_current_percent": 4}, "ground_state": {"method": "r²SCAN", "program": "dft", "energy_above_hull_meV_per_atom": 0, "magnetic_order": "ferromagnetic", "kind_of_order_is_decided_in_this_method": false}, "notes_on_the_results": {"notes": ["The plasma frequency is 2.71 eV along a, 1.90 along b and 1.00 along c, with a root mean square of 2.00.", "The resistivity times λ is 24.9 × 10⁻¹⁶ Ω m² along a, 37.2 along b and 132 along c, with a harmonic mean of 40.2.", "The mean plasma frequency is 1.44 eV for the majority spin and 1.38 eV for the minority spin, which add in squares. In these sums the two spins have 0.02 and 0.14 states per eV and atom, with root-mean-square velocities of 5.60 and 1.94 × 10⁵ m/s. With one relaxation time, the current's spin polarisation is 4%, in favour of the majority spin.", "The remaining notes are on the crystal's structure and ground state.", "The magnetic order is undecided, since the lowest states are too close to rank with confidence."]}, "run_times": {"this_property": ["r²SCAN single point with band energies, 9 runs (10 atoms, 1,248 k-points, spin-polarised): from 7 s (bands at 1,176 k-points) to 34 s (bands at 1,056 k-points) on 16 vCPUs, summing to 2.7 min.", "BoltzTraP2, band interpolation and Boltzmann transport, 3 runs (10 atoms, 5 bands): from 4 s (470 irreducible k-points) to 8 s (1,176 irreducible k-points) on 4 vCPUs (Intel Xeon), summing to 17 s.", "BoltzTraP2, band interpolation and Boltzmann transport (10 atoms, 5 bands, 3,168 irreducible k-points): 27 s on 32 vCPUs (AMD EPYC).", "Together these used 58 vCPU-minutes."]}}